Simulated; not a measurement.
{"material": "amorphous SiO₂/largely crystalline HfO₂ with an oxide layer of 50% Ba and 50% Rb", "family": "dipole layers between amorphous silica and largely crystalline hafnia", "design": {"dopant": "Ba", "codopant": "Rb", "share": 50}, "added_cations_1e14_per_cm2": {"Ba": 3.63, "Rb": 3.63}, "method": "Learned potentials made this structure. NEP89 quenched the two films, and PET-MAD relaxed them, and then, with every mass set to 25 u, melted the middle of the stack at 5000 K, held it at 3200 K for 4.5 ps, cooled it to 1400 K in 9 ps and then to 100 K, and relaxed it. r²SCAN at 500 eV (PAW, Γ point, dipole correction) then relaxed it for up to 12 steps, towards 0.12 eV/Å. Atoms tagged 0 stayed where the potentials put them, and those tagged 2 moved as one body. The undoped stacks' and crystalline oxides' values were calculated beforehand in the DFT code, with the same PAW files. A threshold shift is the vacuum step of a blank, which is the same stack with a layer of HfO₂, less this stack's.", "check_against_measurements": "This method missed its check: for six elements, differences between mean shifts were 0.32 V off, where 0.25 was allowed and predicting no change gives 0.44. That supports a large change's direction, and not its size. The other quantities are unchecked. No measured shift was compared for Ba. No measured shift was compared for Rb.", "limits": "There is no silicon channel, gate metal or fixed charge, and the layer was put at the interface by hand. The potentials have no explicit long-range electrostatics. PET-MAD's energies favour large dipoles more than r²SCAN's do, so it probably exaggerates differences between layers. The slab's free faces can set its gap. The melt's height is fixed by an assumed volume for each oxide, which the added thickness mostly repeats.", "note": "This is one small glass. Its step scatters from glass to glass by 0.6 to 1.2 V, depending on the layer, so only the mean of many is a prediction. A state's shares are as the DFT code divides it among the atoms, and another division would give other shares.", "zero_of_the_shifts": "The blank only adds HfO₂ to HfO₂, which should shift nothing, yet its vacuum step lies 0.26 ± 0.05 V from that of the stack with no layer, for an unknown cause. So the zero of these shifts is unsure by about that much, and those from the blank were mostly more negative than the measured ones.", "threshold_shift_of_all_cells_V": {"mean": -1.64, "standard_error": 0.106, "cells": 126, "mean_from_the_stack_with_no_layer": -1.378}, "r2SCAN": {"vacuum_step_hafnia_less_silica_eV": -1.412, "slab_gap_eV": 3.567, "highest_filled_state_shares": {"O": 0.95, "Si": 0.02, "Hf": 0.0, "Rb": 0.02, "Ba": 0.01}, "lowest_empty_state_shares": {"O": 0.4, "Si": 0.0, "Hf": 0.6, "Rb": 0.0, "Ba": 0.0}, "threshold_shift_V": -0.206, "largest_force_left_eV_per_angstrom": 0.099, "dopants": {"Ba": {"effective_coordination_number": 5.41, "oxygen_bond_angstrom": 2.68, "share_of_its_oxygens_on_Si": 0.6, "share_of_its_oxygens_on_Hf": 0.45}, "Rb": {"effective_coordination_number": 5.22, "oxygen_bond_angstrom": 2.887, "share_of_its_oxygens_on_Si": 0.76, "share_of_its_oxygens_on_Hf": 0.33}}, "Si_O_Si_bridges": 44, "oxygens_on_one_Si": 9, "O_O_bonds": 0}, "structure_from_the_learned_potentials": {"cell_angstrom": [10.5, 10.5, 30.0], "elements": "O O O O O O Si Si O Si Si O Si Si O O O Si O O O O O Si O Si O O O O O O Si O O Si Si Si O Si O O O O Si O O O Si O O Si Si Si O Si O O O Si O Si O O O Si O O O Si O O O Hf O Hf O O Hf O O O O O Hf Hf O O O O O O Hf O Hf O O O O Hf O O O O O O Hf Hf Hf Hf O O Hf O O O Hf Hf O O O Hf O O O Hf Hf Hf O Hf O O O Hf Hf O O Hf O O O O O Hf O Rb Ba Rb Rb O Ba Ba O O Rb O Ba O", "tags": "01001011010111000000111110000110010111011001010100001110001000111111111121122112221212221211211211112221111212112222212221212222212112111211211111111111111111", "positions_angstrom": [[6.141, 8.973, 7.568], [9.946, 4.861, 11.576], [9.391, 1.949, 9.328], [10.166, 5.298, 6.522], [0.906, 7.69, 10.069], [6.963, 2.756, 8.68], [8.344, 3.218, 9.462], [0.254, 1.468, 14.422], [1.742, 6.793, 5.75], [4.376, 8.731, 10.79], [8.683, 5.002, 7.128], [9.049, 0.337, 11.42], [8.267, 4.956, 11.907], [1.39, 0.225, 17.126], [5.403, 3.307, 6.723], [3.148, 7.397, 7.927], [1.824, 9.548, 8.251], [3.17, 6.574, 6.522], [3.683, 3.306, 8.7], [4.172, 9.455, 9.317], [8.578, 7.509, 15.11], [8.473, 6.492, 12.597], [0.303, 8.931, 12.34], [3.144, 3.732, 10.194], [4.783, 7.154, 10.493], [0.199, 6.823, 6.272], [8.494, 9.266, 6.844], [4.538, 7.1, 5.794], [6.724, 8.22, 5.273], [2.858, 2.437, 11.135], [1.754, 4.089, 12.829], [7.877, 6.436, 6.907], [0.592, 8.653, 8.838], [1.823, 4.7, 10.31], [10.077, 9.801, 9.321], [9.053, 0.423, 9.789], [1.393, 7.984, 11.561], [9.457, 9.839, 12.635], [7.638, 0.006, 9.082], [7.793, 7.499, 13.675], [0.94, 1.245, 15.918], [3.407, 5.007, 6.774], [8.854, 4.558, 8.702], [1.398, 6.544, 12.316], [5.357, 8.448, 6.211], [5.298, 9.519, 11.75], [4.016, 9.436, 6.553], [3.868, 2.581, 13.575], [8.147, 7.855, 6.062], [7.968, 3.675, 6.443], [6.979, 1.038, 6.735], [7.304, 10.127, 7.556], [2.527, 2.635, 12.759], [5.442, 5.714, 10.204], [9.746, 2.709, 14.569], [4.506, 4.257, 7.689], [0.11, 7.644, 7.674], [5.345, 5.358, 8.603], [7.788, 4.198, 13.333], [3.329, 9.028, 8.002], [9.567, 7.525, 5.294], [6.842, 2.643, 7.071], [8.053, 3.481, 10.998], [8.155, 9.008, 13.044], [2.86, 8.633, 11.572], [8.106, 3.197, 14.631], [4.4, 4.579, 10.858], [5.155, 2.705, 19.056], [6.821, 5.555, 11.022], [1.02, 5.034, 11.723], [9.911, 0.127, 14.009], [1.406, 1.565, 13.299], [10.333, 3.591, 24.725], [6.915, 9.306, 19.428], [1.159, 8.264, 19.689], [10.331, 10.281, 23.2], [5.082, 9.163, 22.913], [8.3, 2.679, 18.898], [5.114, 6.525, 20.638], [5.081, 6.441, 22.714], [5.082, 3.911, 22.904], [6.83, 3.592, 24.723], [3.09, 2.542, 20.573], [8.581, 9.166, 22.907], [4.988, 1.258, 20.586], [6.831, 5.03, 23.194], [10.334, 6.397, 24.665], [10.329, 1.148, 24.677], [5.164, 5.28, 19.034], [1.58, 9.161, 22.908], [10.368, 5.794, 20.903], [3.393, 5.322, 21.09], [1.581, 7.689, 24.297], [3.284, 0.105, 21.091], [3.911, 8.832, 18.253], [8.582, 3.916, 22.911], [6.837, 2.509, 20.986], [10.312, 10.417, 20.969], [0.306, 9.489, 17.105], [2.809, 5.53, 16.805], [5.089, 1.19, 22.716], [8.581, 6.443, 22.711], [3.328, 8.837, 24.727], [4.419, 5.196, 15.782], [3.712, 7.769, 19.981], [3.161, 7.533, 17.002], [6.826, 3.835, 19.482], [1.581, 2.442, 24.302], [10.233, 9.448, 19.108], [5.081, 7.69, 24.3], [2.067, 5.528, 18.893], [5.169, 10.424, 19.088], [10.334, 5.028, 23.194], [3.332, 6.394, 24.669], [1.586, 6.438, 22.711], [10.33, 8.838, 24.724], [3.331, 10.275, 23.199], [1.488, 1.32, 20.657], [6.831, 6.398, 24.668], [6.832, 8.839, 24.726], [8.582, 1.196, 22.716], [3.519, 3.992, 19.307], [1.583, 3.909, 22.907], [8.78, 8.065, 19.234], [3.333, 3.588, 24.724], [3.332, 5.027, 23.194], [8.581, 7.693, 24.296], [5.083, 2.444, 24.298], [3.334, 1.146, 24.668], [8.62, 1.522, 20.53], [1.578, 1.189, 22.719], [6.796, 10.499, 21.075], [6.727, 7.737, 20.676], [6.832, 10.281, 23.201], [8.493, 6.458, 20.464], [8.45, 0.081, 18.979], [6.85, 5.21, 21.089], [8.582, 2.443, 24.302], [1.054, 0.778, 18.655], [8.148, 5.363, 18.877], [6.836, 1.149, 24.676], [2.81, 3.566, 17.559], [2.936, 10.296, 17.094], [1.718, 6.596, 20.511], [7.132, 1.947, 14.575], [4.733, 2.154, 16.179], [6.729, 6.248, 16.558], [4.337, 9.243, 14.161], [7.925, 10.292, 15.982], [1.126, 5.491, 15.913], [10.167, 3.859, 17.483], [0.497, 7.638, 15.02], [10.403, 2.501, 20.658], [5.838, 8.355, 17.934], [6.106, 1.514, 11.883], [8.031, 4.068, 15.987], [5.081, 4.935, 13.447], [6.249, 7.244, 14.017]]}, "structure_after_r2SCAN": {"cell_angstrom": [10.5, 10.5, 30.0], "elements": "O O O O O O Si Si O Si Si O Si Si O O O Si O O O O O Si O Si O O O O O O Si O O Si Si Si O Si O O O O Si O O O Si O O Si Si Si O Si O O O Si O Si O O O Si O O O Si O O O Hf O Hf O O Hf O O O O O Hf Hf O O O O O O Hf O Hf O O O O Hf O O O O O O Hf Hf Hf Hf O O Hf O O O Hf Hf O O O Hf O O O Hf Hf Hf O Hf O O O Hf Hf O O Hf O O O O O Hf O Rb Ba Rb Rb O Ba Ba O O Rb O Ba O", "tags": "01001011010111000000111110000110010111011001010100001110001000111111111121122112221212221211211211112221111212112222212221212222212112111211211111111111111111", "positions_angstrom": [[6.141, 8.973, 7.568], [9.96, 4.802, 11.614], [9.391, 1.949, 9.328], [10.166, 5.298, 6.522], [0.924, 7.689, 10.062], [6.963, 2.756, 8.68], [8.347, 3.214, 9.455], [0.226, 1.473, 14.398], [1.742, 6.793, 5.75], [4.39, 8.721, 10.783], [8.683, 5.002, 7.128], [9.04, 0.323, 11.417], [8.268, 4.921, 11.908], [1.326, 0.207, 17.089], [5.403, 3.307, 6.723], [3.148, 7.397, 7.927], [1.824, 9.548, 8.251], [3.17, 6.574, 6.522], [3.683, 3.306, 8.7], [4.172, 9.455, 9.317], [8.599, 7.427, 15.102], [8.486, 6.457, 12.575], [0.319, 8.928, 12.322], [3.131, 3.723, 10.187], [4.785, 7.146, 10.489], [0.199, 6.823, 6.272], [8.494, 9.266, 6.844], [4.538, 7.1, 5.794], [6.724, 8.22, 5.273], [2.842, 2.421, 11.118], [1.811, 4.096, 12.829], [7.877, 6.436, 6.907], [0.592, 8.653, 8.838], [1.811, 4.69, 10.307], [10.077, 9.801, 9.321], [9.054, 0.421, 9.786], [1.41, 7.975, 11.554], [9.464, 9.82, 12.621], [7.638, 0.006, 9.082], [7.817, 7.449, 13.668], [0.876, 1.247, 15.903], [3.407, 5.007, 6.774], [8.854, 4.558, 8.702], [1.394, 6.536, 12.306], [5.357, 8.448, 6.211], [5.33, 9.515, 11.723], [4.016, 9.436, 6.553], [3.884, 2.53, 13.548], [8.147, 7.855, 6.062], [7.968, 3.675, 6.443], [6.979, 1.038, 6.735], [7.304, 10.127, 7.556], [2.537, 2.619, 12.746], [5.438, 5.703, 10.207], [9.712, 2.707, 14.53], [4.506, 4.257, 7.689], [0.11, 7.644, 7.674], [5.345, 5.358, 8.603], [7.752, 4.17, 13.318], [3.329, 9.028, 8.002], [9.567, 7.525, 5.294], [6.842, 2.643, 7.071], [8.057, 3.465, 10.989], [8.189, 8.961, 13.046], [2.882, 8.612, 11.578], [8.067, 3.157, 14.6], [4.384, 4.574, 10.854], [5.064, 2.672, 19.018], [6.812, 5.526, 11.021], [1.029, 5.016, 11.732], [9.909, 0.12, 13.984], [1.388, 1.582, 13.289], [10.23, 3.57, 24.678], [6.833, 9.292, 19.357], [1.057, 8.226, 19.658], [10.229, 10.261, 23.153], [4.979, 9.142, 22.866], [8.218, 2.656, 18.861], [5.009, 6.49, 20.586], [4.978, 6.42, 22.666], [4.98, 3.891, 22.856], [6.727, 3.571, 24.676], [2.997, 2.522, 20.532], [8.479, 9.146, 22.86], [4.882, 1.229, 20.539], [6.729, 5.009, 23.146], [10.231, 6.377, 24.618], [10.227, 1.127, 24.63], [5.069, 5.253, 18.973], [1.478, 9.141, 22.861], [10.265, 5.757, 20.853], [3.289, 5.295, 21.035], [1.478, 7.668, 24.25], [3.182, 0.076, 21.049], [3.862, 8.798, 18.15], [8.48, 3.896, 22.864], [6.746, 2.492, 20.947], [10.226, 10.392, 20.916], [0.243, 9.468, 17.066], [2.751, 5.479, 16.751], [4.987, 1.17, 22.669], [8.479, 6.423, 22.664], [3.226, 8.817, 24.68], [4.379, 5.121, 15.76], [3.644, 7.73, 19.868], [3.099, 7.486, 16.925], [6.737, 3.798, 19.438], [1.479, 2.422, 24.255], [10.154, 9.423, 19.065], [4.978, 7.67, 24.253], [1.966, 5.502, 18.826], [5.061, 10.384, 19.068], [10.231, 5.007, 23.147], [3.23, 6.374, 24.622], [1.483, 6.418, 22.664], [10.227, 8.818, 24.677], [3.229, 10.255, 23.152], [1.399, 1.297, 20.616], [6.728, 6.377, 24.621], [6.729, 8.819, 24.679], [8.48, 1.175, 22.669], [3.431, 3.959, 19.255], [1.481, 3.888, 22.86], [8.704, 8.048, 19.216], [3.23, 3.568, 24.677], [3.23, 5.007, 23.147], [8.478, 7.673, 24.248], [4.98, 2.423, 24.251], [3.232, 1.126, 24.621], [8.528, 1.49, 20.484], [1.475, 1.168, 22.672], [6.716, 10.474, 21.017], [6.61, 7.708, 20.575], [6.729, 10.261, 23.154], [8.389, 6.433, 20.409], [8.372, 0.059, 18.918], [6.749, 5.188, 21.04], [8.479, 2.423, 24.255], [1.001, 0.753, 18.614], [8.052, 5.344, 18.83], [6.733, 1.128, 24.629], [2.709, 3.518, 17.522], [2.869, 10.267, 17.018], [1.606, 6.548, 20.45], [7.116, 1.89, 14.529], [4.722, 2.155, 16.146], [6.678, 6.217, 16.529], [4.463, 9.346, 14.145], [7.88, 10.209, 15.904], [1.086, 5.459, 15.84], [10.105, 3.828, 17.438], [0.524, 7.653, 14.997], [10.312, 2.471, 20.625], [5.799, 8.409, 17.784], [6.075, 1.534, 11.804], [7.969, 4.026, 15.955], [5.071, 4.916, 13.432], [6.263, 7.222, 13.991]]}, "run_times": ["melt and quench of 2 cells with the learned potential PET-MAD, 64 runs (158 atoms): 2,030 to 7,822 s each on 4 vCPUs (AMD EPYC, Intel Xeon).", "r²SCAN relaxation, 126 runs (158 atoms): 132 to 1,208 s each on 16 vCPUs (AMD EPYC, Intel Xeon).", "HSE06 single point, 4 runs (158 atoms): 403 to 913 s each on 16 vCPUs (AMD EPYC, Intel Xeon)."]}